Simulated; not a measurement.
{"formula": "NiMnS4", "space_group": "C2/m", "property": "one free layer's structure and bands, and the energy to peel it off the crystal", "method": {"name": "r²SCAN+rVV10, with HSE06 for the gap that is marked so", "program": "dft", "known_error": "Layers with moments or a Hubbard U are all but untested against measurement, and in our tests of r²SCAN+rVV10 on others its exfoliation energies lay within the wide scatter of measurements for three crystals and 35% under the one measurement for a fourth, the gaps of 11 monolayers were on average a fifth narrower than tunnelling spectra give on a substrate (which itself narrows them), and the ionisation energies of three dichalcogenides were within 0.15 eV of the usual values on a substrate, so that with the narrow gaps their affinities came out 0.4 to 0.6 eV too large, while wide-gap BN's ionisation energy was 1.5 eV too small. Those tests were all without HSE06."}, "notes": ["Those differ slightly, which adds to the error of any difference between the runs, and can by itself fail a check.", "The gap is called direct or indirect in the zone of the layer's magnetic cell.", "Here k is in the reciprocal vectors of the layer's cell.", "The layer's values leave out spin–orbit coupling.", "The free layer keeps the order of spins that it has within the crystal, and no other was tried.", "The shortest contact between the crystal's layers is S–S.", "The layer was relaxed with about 14 Å of vacuum between its images, keeping its symmetry, and wasn't tested for distortions or unstable vibrations. Its cell is converged to about 0.3% by its stress, with any steps made between relaxations in fixed cells.", "The space group and the ground state are the bulk crystal's, as are the sizes of the errors in the later notes, though their warnings about the method hold for the layer too.", "The remaining notes are on the crystal's structure and ground state.", "Without a U, r²SCAN+rVV10 can turn an insulating sulfide or selenide with moments into a metal, as r²SCAN did GaV₄S₈ in our tests, though most such metals had no gap in HSE06 either.", "r²SCAN+rVV10 can give a metal moments that are too large, or that the real one lacks, and can choose the wrong order."], "caution": "Some of these results are doubtful; see the notes after them.", "structure": {"free_layer": {"layer_group_in_its_standard_setting": "p2/m11", "cell": {"a": 3.32, "b": 11.466, "gamma": 90.0}, "columns": ["element", "x", "y", "height_Å", "moment_within_its_sphere_μB"], "atoms": [["Ni", 0.0, 0.0, 0.0, 0.0], ["Ni", 0.0, 0.5, 0.0, 0.0], ["Mn", 0.5, 0.25, 0.0, -2.91], ["Mn", 0.5, 0.75, 0.0, 2.91], ["S", 0.0, 0.3365, -1.287, 0.08], ["S", 0.0, 0.8365, -1.287, -0.08], ["S", 0.5, 0.079, -1.234, 0.07], ["S", 0.5, 0.579, -1.234, -0.07], ["S", 0.5, 0.421, 1.234, 0.07], ["S", 0.5, 0.921, 1.234, -0.07], ["S", 0.0, 0.1635, 1.287, 0.08], ["S", 0.0, 0.6635, 1.287, -0.08]], "relaxed_in": "r²SCAN+rVV10"}, "bulk_crystal": {"cell": {"a": 12.15, "b": 3.341, "c": 5.774, "beta": 118.06}, "sites": [["Ni", "2a", 0, 0, 0], ["Mn", "2d", 0, 0.5, 0.5], ["S", "4i", 0.1179, 0, 0.4439], ["S", "4i", 0.3854, 0, 0.0459]], "relaxed_in": "r²SCAN+rVV10", "starting_structure": "a calculated one from the Alexandria database"}}, "values": {"exfoliation_energy_meV_per_Å2": 19.9, "exfoliation_energy_meV_per_atom": 64, "layer_band_gap_eV": 0.24, "layer_gap_is_direct": false, "layer_least_direct_gap_eV": 0.45, "layer_valence_top_at": "Γ", "layer_conduction_bottom_at": "a point near k = (0.26, 0.5)", "layer_band_gap_hse06_eV": 0.74, "layer_ionisation_energy_eV": 5.93, "layer_electron_affinity_eV": 5.69, "layer_magnetic_order": "antiferromagnetic", "layer_thickness_between_outermost_nuclei_Å": 2.57, "layer_strain_when_freed_percent": {"least": -0.7, "greatest": -0.6}, "layer_spacing_in_the_crystal_Å": 5.36, "shortest_contact_between_layers_Å": 3.4}, "ground_state": {"method": "r²SCAN+rVV10", "program": "dft", "energy_above_hull_meV_per_atom": 85, "magnetic_order": "antiferromagnetic"}, "notes_on_the_results": {"notes": ["Where the edges lie is less sure than the gap, since other valleys may come close.", "In HSE06, by the DFT code, at the same positions and without spin–orbit coupling, the layer's gap is 0.74 eV. The crystal's gap in HSE06 is zero.", "The cell given is the layer's magnetic one, with 2 times the area of its chemical cell.", "r²SCAN can give a metal moments that the real one lacks, so the layer's may be false, and so may the gap that it has with them."]}, "run_times": {"this_property": ["r²SCAN+rVV10 single point, 12 runs (12 atoms, spin-polarised): from 14 s (30 k-points, cell with vacuum) to 1.8 min (1,105 k-points) on 16 vCPUs (AMD EPYC), summing to 14 min.", "r²SCAN+rVV10 relaxation in a fixed cell, 4 runs (12 atoms, 85 k-points, spin-polarised, cell with vacuum, 3 steps): 20 to 35 s each on 16 vCPUs (AMD EPYC), summing to 1.7 min.", "r²SCAN+rVV10 single point with band energies, 2 runs (12 atoms, 30 k-points, spin-polarised, cell with vacuum): 18 s (bands at 50 k-points) and 29 s (bands at 82 k-points) on 16 vCPUs (AMD EPYC).", "HSE06 single point with band energies (12 atoms, 10 k-points, bands at 4 k-points, spin-polarised, cell with vacuum): 59 s on 16 vCPUs (AMD EPYC).", "PBEsol+U single point, 12 runs (12 atoms, spin-polarised): from 6 s (24 k-points) to 14 s (6 k-points, cell with vacuum) on 4 vCPUs (AMD EPYC), summing to 2.1 min.", "PBEsol+U search for the lowest filling of the orbitals, 2 runs (12 atoms, spin-polarised, light settings): 7 s (6 k-points, cell with vacuum) and 18 s (24 k-points) on 4 vCPUs (AMD EPYC).", "HSE06 single point with band energies, 2 runs (12 atoms, bands at 4 k-points, spin-polarised): 3.9 min (10 k-points, cell with vacuum) and 7.5 min (100 k-points) on 16 vCPUs (AMD EPYC).", "HSE06 single point with band energies, 2 runs (12 atoms, bands at 4 k-points, spin-polarised): 36 s (10 k-points, cell with vacuum) and 2.9 min (100 k-points) on 16 vCPUs (AMD EPYC).", "Together these used 8.8 vCPU-hours."]}}